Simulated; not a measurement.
{"formula": "C13H17N3O4", "space_group": "P-1", "property": "relaxed structure and formation energy", "method": {"name": "r²SCAN+rVV10", "program": "dft", "known_error": "On molecular and organic crystals with hydrogen in our tests, none with a Hubbard U, it put 14 formation energies 0.1 eV per atom below their measured enthalpies, and made volumes 5% too small, on average. Its competing phases and elements may have used any of our builds. Put on one zero, their energies agreed within 0.13 meV per atom in nine of ten, but about one magnetic run in fifty ended in another state."}, "notes": ["The hull is built from a list of measured and predicted phases of these elements, in the same method. Most of those were relaxed by a learned potential and then loosely by DFT, which in a few left the potential's cell as it was.", "The formation energy leaves out zero-point energy, which matters with so much hydrogen, and in our tests those of compounds rich in N–H bonds lay 0.06 to 0.19 eV per atom below their measured enthalpies.", "The cohesive energy is relative to free atoms, and not to free molecules.", "An organic compound can lie far above the hull and still keep, since its bonds change only over high barriers.", "The groups are judged by their atoms' distances, and leave out bonds to metals.", "A label such as C1 counts that element's sites, in the structure's order.", "The formation energy is relative to graphite, H₂ molecules, O₂ molecules and N₂ molecules.", "Our list of phases has no other structure of this formula, so none was compared.", "In a crystal of molecules, the gap in r²SCAN+rVV10 was typically 35 to 45% narrower than by G₀W₀ in our tests."], "structure": {"cell": {"a": 8.004, "b": 9.789, "c": 10.214, "alpha": 116.79, "beta": 111.1, "gamma": 92.03}, "sites": [["C", "2i", 0.0054, 0.1941, 0.4605], ["C", "2i", 0.0293, 0.7625, 0.3047], ["C", "2i", 0.0672, 0.177, 0.6085], ["C", "2i", 0.1076, 0.2795, 0.3019], ["C", "2i", 0.1395, 0.7071, 0.5267], ["C", "2i", 0.1619, 0.6892, 0.3766], ["C", "2i", 0.2706, 0.8918, 0.083], ["C", "2i", 0.3183, 0.7668, 0.6726], ["C", "2i", 0.3229, 0.1963, 0.4753], ["C", "2i", 0.3369, 0.1222, 0.0614], ["C", "2i", 0.3712, 0.6788, 0.75], ["C", "2i", 0.3933, 0.3491, 0.0329], ["C", "2i", 0.4306, 0.913, 0.7278], ["H", "2i", -0.0068, 0.3368, 0.2896], ["H", "2i", 0.0131, 0.7649, 0.196], ["H", "2i", 0.0529, 0.9203, 0.6507], ["H", "2i", 0.0632, 0.1599, 0.2], ["H", "2i", 0.0788, 0.5882, 0.4939], ["H", "2i", 0.1361, 0.9138, 0.0772], ["H", "2i", 0.1752, 0.1171, 0.6354], ["H", "2i", 0.2239, 0.3484, 0.3092], ["H", "2i", 0.2121, 0.3891, 0.553], ["H", "2i", 0.2527, 0.8026, 0.963], ["H", "2i", 0.2753, 0.0711, 0.3869], ["H", "2i", 0.2699, 0.386, 0.044], ["H", "2i", 0.3308, 0.8506, 0.1682], ["H", "2i", 0.3637, 0.2752, 0.9057], ["H", "2i", 0.3816, 0.2123, 0.5965], ["H", "2i", 0.4273, 0.2532, 0.4595], ["H", "2i", 0.4963, 0.548, 0.9107], ["O", "2i", 0.1839, 0.0769, 0.9477], ["O", "2i", 0.268, 0.621, 0.3263], ["O", "2i", 0.2726, 0.5519, 0.7128], ["O", "2i", 0.3881, 0.9967, 0.6644], ["N", "2i", 0.1654, 0.2724, 0.4538], ["N", "2i", 0.3972, 0.0372, 0.1387], ["N", "2i", 0.4555, 0.2614, 0.1178]], "relaxed_in": "r²SCAN+rVV10", "before_relaxation": {"source": "a measured one from the Crystallography Open Database", "space_group": "P-1", "cell": {"a": 8.098, "b": 10.038, "c": 10.415, "alpha": 116.38, "beta": 111.7, "gamma": 92.5}, "sites": [["C", "2i", 0.0075, 0.1959, 0.4662], ["C", "2i", 0.0258, 0.7592, 0.3029], ["C", "2i", 0.069, 0.181, 0.6138], ["C", "2i", 0.1076, 0.2779, 0.3091], ["C", "2i", 0.1349, 0.7073, 0.5229], ["C", "2i", 0.1578, 0.6893, 0.3768], ["C", "2i", 0.2764, 0.8965, 0.0839], ["C", "2i", 0.314, 0.7665, 0.6689], ["C", "2i", 0.3212, 0.1949, 0.4791], ["C", "2i", 0.3427, 0.1251, 0.0668], ["C", "2i", 0.3663, 0.6797, 0.7433], ["C", "2i", 0.4018, 0.3503, 0.043], ["C", "2i", 0.4264, 0.9101, 0.7252], ["H", "2i", 0.0082, 0.3304, 0.2988], ["H", "2i", 0.0104, 0.7613, 0.209], ["H", "2i", 0.053, 0.9081, 0.6305], ["H", "2i", 0.0638, 0.1732, 0.2183], ["H", "2i", 0.0767, 0.6032, 0.497], ["H", "2i", 0.157, 0.915, 0.0792], ["H", "2i", 0.1647, 0.1342, 0.644], ["H", "2i", 0.2115, 0.3341, 0.3113], ["H", "2i", 0.2144, 0.3797, 0.5501], ["H", "2i", 0.2614, 0.8222, 0.9773], ["H", "2i", 0.2754, 0.0855, 0.3992], ["H", "2i", 0.301, 0.3915, 0.0632], ["H", "2i", 0.3264, 0.8557, 0.1561], ["H", "2i", 0.3598, 0.2834, 0.9284], ["H", "2i", 0.3726, 0.2066, 0.5858], ["H", "2i", 0.4168, 0.2423, 0.4651], ["H", "2i", 0.4953, 0.5648, 0.9169], ["O", "2i", 0.1911, 0.0794, 0.9534], ["O", "2i", 0.2636, 0.6242, 0.33], ["O", "2i", 0.2695, 0.5532, 0.7045], ["O", "2i", 0.3848, 0.9931, 0.6641], ["N", "2i", 0.1671, 0.2716, 0.4597], ["N", "2i", 0.4027, 0.0412, 0.1425], ["N", "2i", 0.4615, 0.2619, 0.1246]]}}, "values": {"formation_energy_eV_per_atom": -0.285, "energy_above_hull_meV_per_atom": 185, "cohesive_energy_eV_per_atom": 4.76, "band_gap_eV": 2.29, "gap_is_direct": true, "least_direct_gap_eV": 2.29, "density_g_per_cm3": 1.43, "volume_Å3_per_atom": 8.75, "magnetic_order": "none", "covalent_groups_of_non_metals_per_formula_unit": {"C13H17N3O4": 1}, "dimensions_of_bonding": 0, "is_polar": false, "nearest_neighbours_Å": {"H–N": 1.06, "C–H": 1.08, "C–O": 1.22, "C–C": 1.34, "C–N": 1.38}, "neighbours": {"C1": "1 H at 1.09 Å, 2 C at 1.50 and 1.54 Å and 1 N at 1.51 Å", "C2": "1 H at 1.08 Å and 2 C at 1.34 and 1.46 Å (C–C–C 110°)", "C3": "1 H at 1.08 Å and 2 C at 1.34 and 1.50 Å (C–C–C 113°)", "C4, C7, C9 and C12": "3 H at 1.08 to 1.09 Å and 1 N at 1.46 to 1.49 Å", "C5": "1 H at 1.09 Å and 3 C (1 at 1.49 and 2 at 1.54 Å)", "C6": "1 O at 1.22 Å and 2 C at 1.46 and 1.54 Å", "C8": "3 C (1 at 1.39, 1 at 1.41 and 1 at 1.49 Å)", "C10": "1 O at 1.23 Å and 2 N at 1.38 Å", "C11 and C13": "1 O at 1.24 to 1.27 Å, 1 C at 1.39 to 1.41 Å and 1 N at 1.40 to 1.41 Å", "H1, H2, H3, H4, H5, H6, H7, H8, H10, H11, H12, H13, H14, H15, H16 and H17": "1 C at 1.08 to 1.09 Å", "H9": "1 N at 1.06 Å, facing 1 O at 1.57 Å (N–H···O 172°)", "O1, O2, O3 and O4": "1 C at 1.22 to 1.27 Å", "N1": "1 H at 1.06 Å and 3 C (2 at 1.49 and 1 at 1.51 Å)", "N2 and N3": "3 C at 1.38 to 1.46 Å"}, "lowest_mixture_of_other_formulas": [{"formula": "NH3·H2O", "space_group": "Pbca", "share_of_atoms": 0.568, "formation_energy_eV_per_atom": -0.675}, {"formula": "C", "share_of_atoms": 0.351}, {"formula": "H2O", "space_group": "R-3", "share_of_atoms": 0.081, "formation_energy_eV_per_atom": -1.067, "structure_is_from": "the Materials Project"}], "energy_above_that_mixture_meV_per_atom": 185}, "measured": ["Measured at 150 K: a = 8.098 Å, b = 10.038 Å, c = 10.415 Å, α = 116.38°, β = 111.70° and γ = 92.50° (Mallo et al., Chemical science, 2018; COD 1549921). The relaxed volume is 5.1% smaller. In the measured cell, the relaxed fractional coordinates put every atom but H within 0.10 Å of its measured place, and every H within 0.25 Å. A measured place of H is often rough, above all where it was found with X-rays, which hardly see H and put it too near the atom that it is bonded to."], "notes_on_the_results": {"notes": ["DFT reaches this structure both by itself and after a learned potential has taken the relaxation's first steps. No distortion of lower symmetry was looked for, except any that an order of spins or orbitals brings, so the crystal may be unstable against one.", "Its volume ends 5% smaller than in the measured structure from which it began. The calculation leaves out thermal and zero-point expansion.", "The strongest bonds, judged by their lengths, form separate C₁₃H₁₇O₄N₃ groups, and the shortest contact between those is H–O at 1.57 Å. Between atoms other than H it is O–N at 2.63 Å.", "No moments survive from a start with parallel spins.", "The band gap is direct, at Γ."]}, "run_times": {"relaxation_and_ground_state": ["The learned potential PET-MAD, first guess at the structure, which DFT may not use (74 atoms): 51 s on 4 vCPUs (AMD EPYC).", "r²SCAN+rVV10 single point, 2 runs (74 atoms, 3×3×3 k-mesh, spin-polarised): 17 to 36 s each on 16 vCPUs.", "r²SCAN+rVV10 relaxation, 3 runs (74 atoms): from 22 s (12 k-points, 12 steps) to 43 s (3×3×3 k-mesh, 14 steps) on 16 vCPUs (AMD EPYC), summing to 90 s.", "r²SCAN+rVV10 single point with band energies, 2 runs (74 atoms, 3×3×3 k-mesh): 10 s (bands at 7 k-points) and 30 s (bands at 68 k-points) on 16 vCPUs (AMD EPYC).", "Together these used 52 vCPU-minutes."]}}